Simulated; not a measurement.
{"formula": "La3Ir4Sn13", "space_group": "Pm-3n", "property": "relaxed structure and formation energy", "method": {"name": "r²SCAN", "program": "dft", "known_error": "On alloys and other crystals with few anions or none in our tests, it missed measured formation enthalpies by 0.05 eV per atom and volumes by 1.5% on average. Its competing phases and elements may have used any of our builds. Put on one zero, their energies agreed within 0.13 meV per atom in nine of ten, but about one magnetic run in fifty ended in another state."}, "notes": ["A learned potential took the relaxation's first steps, and DFT finished it. No distortion of lower symmetry was looked for, except any that an order of spins or orbitals brings, so the crystal may be unstable against one.", "The values with spin–orbit coupling rest on a further run, with no atom moved. All the others leave it out.", "The hull is built from a list of measured and predicted phases of these elements, in the same method. Most of those were relaxed by a learned potential and then loosely by DFT, which in a few left the potential's cell as it was.", "In our tests the cohesive energies of 22 transition metals missed by 0.4 eV per atom on average, and a compound carries its elements' errors in proportion.", "The states at the Fermi level are averaged over about 0.1 eV.", "A label such as Sn1 counts that element's sites, in the structure's order.", "The formation energy is relative to double hcp La, fcc Ir and grey Sn.", "Our list of phases has no other structure of this formula, so none was compared.", "r²SCAN puts grey tin, the reference for Sn, about 0.1 eV per atom too far below white tin, the metal (against the real difference in Mehl et al., arXiv:2010.07168). So a metal's formation energy can be about 0.1 eV too high for each Sn atom, as our fit to measured intermetallics also finds, with a wide scatter. That changes its energy above the hull only where elemental Sn is a competing phase."], "structure": {"cell": {"a": 9.819}, "sites": [["La", "6c", 0.25, 0, 0.5], ["Ir", "8e", 0.25, 0.25, 0.25], ["Sn", "2a", 0, 0, 0], ["Sn", "24k", 0, 0.1525, 0.3048]], "relaxed_in": "r²SCAN", "before_relaxation": {"source": "a calculated one from the Materials Project", "space_group": "Pm-3n", "cell": {"a": 9.823}, "sites": [["La", "6c", 0.25, 0, 0.5], ["Ir", "8e", 0.25, 0.25, 0.25], ["Sn", "2a", 0, 0, 0], ["Sn", "24k", 0, 0.1526, 0.3055]]}}, "values": {"formation_energy_eV_per_atom": -0.564, "energy_above_hull_meV_per_atom": 0, "cohesive_energy_eV_per_atom": 4.7, "band_gap_eV": 0.0, "states_at_fermi_level_per_eV_per_atom": 0.35, "unenhanced_sommerfeld_coefficient_mJ_per_K2_per_mol_of_atoms": 0.83, "density_g_per_cm3": 9.57, "volume_Å3_per_atom": 23.66, "magnetic_order": "none", "formation_energy_with_spin_orbit_eV_per_atom": -0.556, "band_gap_with_spin_orbit_eV": 0.0, "states_at_fermi_level_with_spin_orbit_per_eV_per_atom": 0.35, "dimensions_of_bonding": 3, "is_polar": false, "nearest_neighbours_Å": {"Ir–Sn": 2.69, "Sn–Sn": 2.99, "La–Sn": 3.45}, "neighbours": {"La": "12 Sn (4 at 3.45 and 8 at 3.46 Å) and 4 Ir at 3.47 Å", "Ir": "6 Sn at 2.69 Å and 3 La at 3.47 Å", "Sn1": "12 Sn at 3.35 Å [icosahedron]", "Sn2": "2 Ir at 2.69 Å (132° apart), 4 Sn (1 at 2.99, 2 at 3.32 and 1 at 3.35 Å) and 3 La (1 at 3.45 and 2 at 3.46 Å)"}, "lowest_mixture_of_other_formulas": [{"formula": "LaIr2Sn4", "space_group": "Pnma", "share_of_atoms": 0.7, "formation_energy_eV_per_atom": -0.604, "structure_is_by_analogy": true}, {"formula": "La2Sn5", "space_group": "Cmmm", "share_of_atoms": 0.175, "formation_energy_eV_per_atom": -0.641, "structure_is_from": "the Materials Project"}, {"formula": "Sn", "share_of_atoms": 0.125}], "energy_above_that_mixture_meV_per_atom": -29}, "measured": ["Measured: band gap 0 eV (Pr3Rh4Sn13 type, cP40, a metal, no gap)."], "notes_on_the_results": {"notes": ["The relaxed crystal is itself among the listed phases, one from the Materials Project, and the Materials Project or the COD lists a sample in its space group.", "No lower state came from starting with parallel spins."]}, "run_times": {"relaxation_and_ground_state": ["The learned potential PET-MAD, first guess at the structure, which DFT may not use (40 atoms): 12 s on 4 vCPUs (Intel Xeon).", "r²SCAN single point, 3 runs (40 atoms, spin-polarised): from 14 s (3×3×3 k-mesh) to 21 s (32 k-points, light settings) on 16 vCPUs (AMD EPYC), summing to 52 s.", "r²SCAN single point (40 atoms, 32 k-points, light settings): 18 s on 4 vCPUs (AMD EPYC).", "r²SCAN relaxation, 2 runs (40 atoms): 29 s (54 k-points, 6 steps) and 32 s (5×5×5 k-mesh, 2 steps) on 16 vCPUs (AMD EPYC).", "r²SCAN single point with band energies (40 atoms, 54 k-points, bands at 19 k-points): 16 s on 16 vCPUs (AMD EPYC).", "r²SCAN single point with density of states (40 atoms, 3×3×3 k-mesh, 6×6×6 k-mesh for the density of states): 19 s on 16 vCPUs (AMD EPYC).", "r²SCAN+SOC single point with density of states (40 atoms, 3×3×3 k-mesh, 6×6×6 k-mesh for the density of states): 74 s on 16 vCPUs (AMD EPYC).", "Together these used 61 vCPU-minutes."]}}